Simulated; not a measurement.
{"subject": "Diffusion of one Mo adatom on Pt(111) with a quarter monolayer of Cl", "series": ["Adatoms on Pt(111) with a quarter monolayer of Cl, in which the adatom changes", "Mo adatoms on Pt(111), with a quarter monolayer of an adsorbate, in which the adsorbate changes"], "substrate": "The cell has Pt₆₄Cl₄ and one adatom, in 11.08 × 11.08 Å at 60°, and is 23.9 Å high. It was cut from the fcc crystal (a = 3.918 Å in PBEsol), with close-packed rows along x, and its lowest 32 atoms are held. The added element's arrangement is a chosen model, p(2×2) and begun in the fcc hollows, and wasn't compared with others, such as mixed, clustered or misfitted ones. The clean slab was relaxed in each semilocal method, also from one random shake, after which it distorted by up to 0.65 Å in RPBE (which lowers the cell by 0.15 eV). Each method keeps its own lowest structure, and the others' began from r²SCAN+rVV10's. No other reconstruction was tried, whatever the real face does.", "method": {"PBEsol": "Plane-wave PAW in the DFT code, with a cutoff of 420 eV (the middle of a smooth one), 3 × 3 k-points centred on Γ, Gaussian smearing of 0.15 eV extrapolated to zero, and a dipole correction. Spin is collinear, with a free moment. Each site and saddle is converged to 0.03 eV/Å on DFT's own forces, and each saddle's DFT curvature along its path is negative or nearly zero, unless a doubt says otherwise. Forces had an SCF tolerance of 1e-6 eV an atom, which is looser than the default. Each energy had the default, and the program's search for lower electronic states. In a magnetic slab that search keeps the order of the slab's moments.", "r²SCAN+rVV10": "Converged in the same way at its own lattice constant (+0.2%), with a cutoff of 570 eV. Its points began at PBEsol's, and it had no search of its own for other sites or paths.", "RPBE": "Converged in the same way at its own lattice constant (+1.9%), with a cutoff of 420 eV. PBEsol's points didn't give its barriers, so it had a search of its own, from those paths.", "search": "The learned potential PET-MAD-S v1.6.0 and then PET-OMAD-S v1.0.0, corrected to this case's 46 PBEsol points, proposed the structures. From 10 unlike places it found 1 site and traced 1 path between sites. Exchange with the surface's atoms isn't covered. Every energy here is DFT's, but which sites a saddle joins, and the stability of each point in other directions, rest on that corrected potential.", "left_out": "The energies have no zero-point or thermal part, and no spin–orbit coupling. The cell is neutral, and the surface has no defects but those named."}, "known_errors": ["No measurement on a strained, capped, alloyed or partly covered metal was compared. Against 87 measured barriers on flat faces, mostly of metals, r²SCAN+rVV10's median error is 26% (0.08 eV), more often too high than too low, which misses our mark of 20%. Between cases that share an adatom or a substrate and differ by over 0.1 eV, it has the right order in 169 of 186 pairs, with a mean error of 47% of the mean difference. The measurements have errors too, and those of different laboratories sometimes differ severalfold. On the 67 that all three have, the median errors are 25% in r²SCAN+rVV10, 26% in PBEsol and 19% in RPBE.", "Against 26 measured adsorption energies of metal atoms, nearly all on metals, r²SCAN+rVV10's median error is 26% (0.53 eV; always guessing the measured median gives 15%), and it binds too strongly in 21. That misses our mark of 10%.", "A harder search from other starts, begun on another potential, was made for 24 random cases of this sort. It changed none of 31 barriers by over 0.03 eV, and 2 more had a value in only one of the searches. Rearranged structures are only met by chance, and it met one over 0.1 eV below the usual search's lowest in 1 of those cases. In one its lowest site was 1.6 eV (20%) higher.", "In 15 random cases on flat metals, two more layers with a finer k-mesh and more vacuum changed barriers by a mean of 0.01 eV (2% of their mean size) and at most 0.03 eV, and adsorption energies by a mean of 0.04 eV (1% or less of their mean size) and at most 0.14 eV. In 1 case the larger cell gave no barrier. In one more the two cells' lowest sites were unlike structures, 2.8 eV apart.", "In 11 random cases on flat metals, a wider cell changed barriers by a mean of 0.01 eV (3% of their mean size) and at most 0.07 eV, and adsorption energies by a mean of 0.04 eV (1% of their mean size) and at most 0.11 eV. In one more the two cells' lowest sites were unlike structures, 1.1 eV apart."], "meanings": "An adsorption energy is from the clean slab and the free atom, and is negative where the atom binds. A barrier for hopping is the highest saddle on the lowest route that was found from the adatom's lowest site to a copy of it, less that site's energy. A structure counts as rearranged, and not as a site, if an atom of the slab has left its place, or if the adatom lies over 2 Å below where it would touch the slab from above (by covalent radii). The capping Cl isn't counted in that height, so a site may lie between the caps or under them. At a site the Cl may have moved to the next hollow, but not off the slab.", "doubts": ["Some of these results are doubtful; see the notes after them."], "energies_eV": {"barrier for hopping, in the easiest direction": {"PBEsol": 0.484, "r²SCAN+rVV10": 0.431}, "adsorption energy": {"PBEsol": -8.179, "r²SCAN+rVV10": -7.279}}, "not_found": ["RPBE has no barrier for hopping in the easiest direction, as the starts that were followed sank or reacted on the learned potential. That is no proof that DFT has no site on the surface."], "agreement_between_methods": ["The barrier for hopping spans 0.053 eV among these 2 methods, or 12% of their mean size.", "The adsorption energy spans 0.900 eV among these 2 methods, or 12% of their mean size.", "They agree on the sign of each energy that more than one of them gives."], "rates_per_second": {"about": "At 25, 100, 250 and 400 °C, for crossing one copy of that saddle from the site that its barrier counts from, by transition-state theory with no tunnelling or recrossing. The prefactors haven't been checked against measurements, and an error of 0.1 eV in a barrier changes a rate 49-fold at 25 °C and 5.6-fold at 400 °C.", "hopping, in the easiest direction": {"prefactor": "6.2e12, 7.8e12, 1.1e13, 1.4e13 (assumed to be kT/h, so these rates may be tenfold off or more)", "PBEsol": "4.1e4, 2.3e6, 2.4e8, 3.3e9", "r²SCAN+rVV10": "3.2e5, 1.2e7, 7.7e8, 8.3e9", "fastest_over_slowest": "7.9, 5.2, 3.2, 2.5"}}, "routes_in_PBEsol": {"barrier for hopping, in the easiest direction": "Routes of this height span the whole plane. On the corrected potential one of them has 1 move, of 5.5 Å, and advances by (2.8, 4.8) Å. At its highest saddle it is mostly the surface's atoms that move."}, "sites_and_saddles_in_PBEsol": {"lowest site": {"nearest_neighbours_A": "3 Cl at 2.24, 3 Pt at 2.59", "height_over_the_clean_slab's_outermost_atom_A": 0.26, "most_displaced_atom_of_the_slab": "Cl, by 1.84 Å, with its neighbours 1 Mo at 2.24 Å", "adatom's_Bader_charge_e": 1.63, "adatom's_Hirshfeld_moment_muB": 0.0, "change_in_the_work_function_eV": 0.22, "atoms_around_the_adatom_A": "Mo 0.00 0.00 0.00; Cl -1.69 0.98 1.10; Cl 1.69 0.98 1.10; Cl 0.00 -1.96 1.10; Pt 0.00 -1.60 -2.04; Pt 1.39 0.80 -2.04; Pt -1.39 0.80 -2.04; Pt 2.76 -1.59 -2.15; Pt -2.76 -1.59 -2.15; Pt 0.00 3.19 -2.15"}, "saddle of the hop": {"energy_over_the_lowest_site_eV": 0.484, "nearest_neighbours_A": "2 Cl at 2.23, 1 Pt at 2.35, 1 Pt at 2.37", "height_over_the_clean_slab's_outermost_atom_A": 0.02, "most_displaced_atom_of_the_slab": "Cl, by 1.93 Å, with its neighbours 1 Mo at 2.23 Å", "adatom's_Bader_charge_e": 1.48, "adatom's_Hirshfeld_moment_muB": 0.0, "change_in_the_work_function_eV": 0.35, "adatom's_rough_share_of_the_motion_along_the_path": 0.05, "atoms_around_the_adatom_A": "Mo 0.00 0.00 0.00; Cl 0.15 -1.72 1.41; Cl -0.54 1.79 1.22; Pt -1.50 -0.16 -1.80; Pt 1.53 -0.17 -1.80; Pt 0.01 2.22 -1.82; Pt 0.05 -2.55 -1.83; Cl 2.88 2.09 0.51; Pt 2.82 2.25 -1.78; Pt -2.79 2.29 -1.88"}}, "clean_surface": {"work_function_eV": {"PBEsol": 5.21, "r²SCAN+rVV10": 5.41, "RPBE": 5.47}, "largest_Hirshfeld_moment_of_an_atom_muB": {"PBEsol": 0.0, "r²SCAN+rVV10": 0.39, "RPBE": 0.0}}, "free_atom": {"moment_muB": {"PBEsol": 6.0, "r²SCAN+rVV10": 6.0, "RPBE": 6.0}}, "notes_on_the_results": {"doubts": ["PBEsol converged on a lower saddle than the one given, which the search's last paths don't include, so it may have missed a lower route.", "At the lowest site one Pt–Cl bond has gone from 2.46 to 3.16 Å, with that Cl 2.24 Å from the adatom, and one Pt–Cl bond has gone from 2.46 to 3.16 Å, with that Cl 2.24 Å from the adatom, and one Pt–Cl bond has gone from 2.46 to 3.16 Å, with that Cl 2.24 Å from the adatom. So the adsorption energy includes a partial or whole reaction with the surface, and a hop may break and remake such bonds.", "For the lowest site and saddle of the hop, the program warned in r²SCAN+rVV10 that it couldn't confirm the electronic state as the lowest.", "The clean slab is magnetic in r²SCAN+rVV10 (up to 0.39 μB on an atom), but not in PBEsol and RPBE. That magnetism may be an error of the functional, which its values then carry.", "The clean slab takes another structure in RPBE than in r²SCAN+rVV10, so their values are for unlike surfaces."]}, "run_times": ["r²SCAN+rVV10 relaxation of a bulk metal in the DFT code (1 atoms): 10 s on 8 vCPUs (AMD EPYC).", "r²SCAN+rVV10 relaxation of a clean slab (68 atoms): 1,627 s on 16 vCPUs (AMD EPYC).", "PBEsol relaxation of a bulk metal in the DFT code (1 atoms): 7 s on 8 vCPUs (AMD EPYC).", "PBEsol relaxation of a clean slab, 2 runs (68 atoms): 63 to 554 s each on 16 vCPUs (AMD EPYC, AMD EPYC 9755).", "search for sites and paths on the learned potential PET-MAD-S v1.6.0 (69 atoms): 100 s on 8 vCPUs (Intel Xeon).", "PBEsol single points that steer the search in the DFT code, 7 runs (69 atoms): 13 to 23 s each on one H100.", "search for sites and paths on the learned potential PET-OMAD-S v1.0.0, corrected to the DFT points so far, 9 runs (69 atoms): 97 to 267 s each on 8 vCPUs (AMD EPYC, Intel Xeon).", "PBEsol points that settle a minimum, and its search for lower states, in the DFT code (69 atoms): 34 s on one H100.", "PBEsol points that settle a saddle, and its search for lower states, in the DFT code, 6 runs (69 atoms): 29 to 109 s each on one H100.", "PBEsol single point of a clean slab, with the search for lower states, in the DFT code (68 atoms): 425 s on 16 vCPUs (Intel Xeon).", "PBEsol states of a free atom in the DFT code (1 atoms): 10 s on 8 vCPUs (AMD EPYC).", "r²SCAN+rVV10 single point of a clean slab, with the search for lower states, in the DFT code (68 atoms): 1,506 s on 16 vCPUs (Intel Xeon Platinum 8488C).", "r²SCAN+rVV10 states of a free atom in the DFT code (1 atoms): 34 s on 8 vCPUs (AMD EPYC).", "r²SCAN+rVV10 points that settle a minimum, and its search for lower states, in the DFT code (69 atoms): 98 s on one H100.", "r²SCAN+rVV10 points that settle a saddle, and its search for lower states, in the DFT code (69 atoms): 183 s on one H100.", "RPBE relaxation of a bulk metal in the DFT code (1 atoms): 8 s on 8 vCPUs (AMD EPYC).", "RPBE relaxation of a clean slab, 2 runs (68 atoms): 87 to 547 s each on 16 vCPUs (Intel Xeon 6975P-C).", "RPBE single point of a clean slab, with the search for lower states, in the DFT code (68 atoms): 494 s on 16 vCPUs (Intel Xeon 6975P-C).", "RPBE states of a free atom in the DFT code (1 atoms): 9 s on 8 vCPUs (AMD EPYC).", "RPBE points that settle a minimum, and its search for lower states, in the DFT code, 2 runs (69 atoms): 64 to 90 s each on one H100.", "RPBE points that settle a saddle, and its search for lower states, in the DFT code (69 atoms): 33 s on one H100.", "RPBE single points that steer the search in the DFT code (69 atoms): 20 s on one H100.", "search for sites and paths on the learned potential PET-OMat-S v1.0.0, corrected to the DFT points so far, 2 runs (69 atoms): 41 to 183 s each on 8 vCPUs (AMD EPYC, Intel Xeon)."]}